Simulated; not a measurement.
{"formula": "Nb5WMo4", "space_group": "P4/mmm", "property": "electric field gradients and quadrupole couplings", "method": {"name": "r²SCAN", "program": "dft", "known_error": "In our tests on 74 crystals, 83 quadrupole couplings of various elements lay typically 10% from the measured ones, and within 25% four times in five, though small ones can be far off."}, "notes": ["Spin–orbit coupling is left out, which can move the gradients at and beside W. In our tests it moved some heavy elements' by next to nothing, and Bi's in Bi₂Se₃ by over half."], "caution": "Some of these results are doubtful; see the notes after them.", "values": {"sites": null}, "structure": {"cell": {"a": 3.219, "c": 16.101}, "sites": [["Nb", "1a", 0, 0, 0], ["Nb", "2g", 0, 0, 0.1997], ["Nb", "2g", 0, 0, 0.3994], ["W", "1d", 0.5, 0.5, 0.5], ["Mo", "2h", 0.5, 0.5, 0.1], ["Mo", "2h", 0.5, 0.5, 0.2998]], "relaxed_in": "r²SCAN", "starting_structure": "a calculated one from the Alexandria database"}, "ground_state": {"method": "r²SCAN", "program": "dft", "energy_above_hull_meV_per_atom": 9, "magnetic_order": "none"}, "notes_on_the_results": {"notes": ["The gradients are for atoms at rest. Vzz is the tensor's principal value of largest size, in 10²¹ V/m², and η its asymmetry. C_Q is the size of eQVzz/h, for ⁹³Nb, which has spin 9/2 and Q = −320 mb (Stone, IAEA, INDC(NDS)-0833, 2021). A site's number counts its element's sites in the structure's order. None is given as a value, since a gradient at Nb didn't settle.", "The gradient at Nb1 didn't settle, since its Vzz of about −0.07 changes by 0.21 on a coarser mesh of k-points.", "The gradient at Nb2 didn't settle, since its Vzz of about +0.07 changes by 0.21 on a coarser mesh of k-points.", "The gradient at Nb3 didn't settle, since its Vzz of about +0.06 changes by 0.19 on a coarser mesh of k-points.", "Vzz at other sites: W +1.16, Mo1 under 0.005 in size, Mo2 −0.28. Vzz at W and Mo is unsure, since it changes much with the k-points.", "At another element's site that isn't called unsure, a coarser mesh of k-points may change the gradient by up to a quarter, or by 0.04 × 10²¹ V/m² where it is small."]}, "run_times": {"this_property": ["r²SCAN single point with electric field gradients, 2 runs (10 atoms): 10 s (1,176 k-points) and 15 s (2,400 k-points) on 16 vCPUs (AMD EPYC)."]}}